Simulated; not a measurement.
{"title": "On bare bixbyite In₂O₃(111), NbF₅ hands one F to one In atom, while the rest of it bonds to an O atom", "sort": "barrier of a ligand's transfer to an oxide", "process": "A model of a step in thermal atomic layer etching. Materials and reagents are varied systematically, so this pair needn't be a known or workable etch.", "equation": "O* + NbF₅ → O–NbF₄* + F*", "notation": "A star marks what is bound to the surface. Each gas is the one written molecule, though some would condense or form dimers, as those of Al and Ga do strongly.", "surface": "bare bixbyite In₂O₃(111). The reacting atom is one of the top In atoms, chosen for its low coordination. It starts with 5 O as neighbours. Only paths that hand the ligand to that atom were searched.", "series": [{"series": "On oxides, NbF₅ hands one F to a metal atom, while the rest of it bonds to an O atom", "what_changes": "the surface", "here": "bare bixbyite In₂O₃(111)"}, {"series": "On the (111) face of a bixbyite oxide, NbF₅ hands one F to a metal atom, while the rest of it bonds to an O atom", "what_changes": "the compound", "here": "In₂O₃"}, {"series": "On bare bixbyite In₂O₃(111), a reagent hands one F to one In atom, while the rest of it bonds to an O atom", "what_changes": "the reagent", "here": "NbF₅"}, {"series": "On bare bixbyite In₂O₃(111), MF₅ hands one F to one In atom, while the rest of it bonds to an O atom", "what_changes": "the central atom M", "here": "Nb"}], "method": {"slab": "The slab was cut from the bulk crystal, with 3 trilayers, of which the lowest is held. Its back is bare and relaxed. For this record DFT relaxed all but the 40 held atoms of the slab's 120 (In₄₈O₇₂), in a periodic cell of 14.32 by 14.32 Å at 120° (1.78 nm²) that is 25 Å high.", "dft": "Plane-wave PAW DFT, with a cutoff of 570 eV (around which the plane waves fade out), the Γ point alone, Gaussian smearing of 0.02 eV and a dipole correction. Each gas is one molecule in a box, at the same cutoff. Structures were converged on r²SCAN+rVV10's own forces, to 0.03 eV/Å unless a doubt says otherwise, by our optimiser, in which a learned potential only chooses the next point. Each energy is then a single point with a search for lower electronic states, magnetic ones included. The values in HSE06-D3(BJ), rev-vdW-DF2, RPBE and ωB97M-V are such single points on r²SCAN+rVV10's structures, and not those methods' own minima or saddles. RPBE has no dispersion term, so can put a state that dispersion binds, as it does a large adsorbed molecule, far too high.", "search": "Paths were searched with the potential PET-MAD (PET-MAD-S 1.6, learned from r²SCAN without spin), with D3(BJ) added. From 40 choices of reacting atoms it relaxed 253 poses with the bonds half made, tried to climb from 45 of them to saddles, and drove the bonds from 20 other starts, and found 30 paths, repeats included. The choices were of these sorts: Nb goes to a bridging O of the same In atom; Nb goes to a bridging O that isn't bonded to that In atom. 3 of the lowest paths were then tried in the DFT run that gave the path that was first chosen. Each saddle has a negative curvature in DFT, and was followed down on both sides. A lower path, or another reaction altogether, may exist. Any barrier between the gas and the path's start wasn't searched for in DFT. DFT relaxed the adsorbed complex from a given start, which was adapted from a like gas's structure on this face.", "zero_point_terms": "They are harmonic, from the vibrations of 14 atoms at and around the reacting bonds, with all the others held.", "warnings": "The optimiser's points go through the program's interface for dynamics, which can warn of a trajectory's energy whenever the search jumps to an unrelated structure. A real change of electronic state at a given structure shows against its single point, and is then listed as a doubt."}, "known_errors": ["This sort of step hasn't been checked against measurements on surfaces.", "A search with twice the effort and another seed led DFT to a highest saddle or a product over 0.1 eV lower in 8 of 28 repeated cases (by up to 1.19 eV), and to another sort of outcome in 3. On bare oxides alone, it found a lower one in 4 of 7. A finer k-mesh changed 14 cases' energies by 0.003 eV on average (0.4% of their mean size), and by at most 0.01.", "Molecules and crystals passed our check of the changes between like cases, against measured or tabulated enthalpies, which include the vibrations that these energies lack. r²SCAN+rVV10's mean errors, with their shares of the enthalpies' mean size, were 0.17 eV (5%) for 19 sublimations of halides, 0.10 eV (9%) for 13 gaseous dimers and adducts, 0.31 eV (33%) for 9 gas reactions that each exchange two to four F for Cl (half of it from InF₃ alone) and 0.33 eV (35%) for 4 reactions that form gaseous acetylacetonates. In the first two groups its values mostly lie above the enthalpies. On r²SCAN+rVV10's structures the four shares were 4, 8, 50 and 52% in HSE06-D3(BJ); 11, 10, 39 and 46% in rev-vdW-DF2; 43, 42, 41 and 53% in RPBE; 4, 5, 35 and 24% in ωB97M-V.", "Energies are electronic ones, extrapolated to no smearing, with no zero-point, thermal or entropy terms and no spin–orbit coupling. They hold for this slab and coverage, and the slab's size wasn't varied for this case.", "Products in which the halogen has also taken the site of one of the surface's O weren't sought, so the series leave out the few that turned up. "], "doubts": ["Some of these results are doubtful; see the notes after them."], "reacting_bonds": {"site_and_mechanism": "Nb goes to a bridging O of the same In atom", "bonds_to_form": ["F124–In107", "Nb121–O116"], "bonds_to_break": ["Nb121–F124"], "bonds_free_to_break_or_stay": ["O116–In107"]}, "outcome": "One saddle was found on the path. ", "values": [{"quantity": "barrier", "definition": "The energy of the saddle less that of the adsorbed complex. The path itself starts 0.25 eV above the latter, and no barrier between those two was calculated.", "eV": {"r²SCAN+rVV10": 1.01, "HSE06-D3(BJ)": 1.03, "rev-vdW-DF2": 0.8, "RPBE": 0.47, "ωB97M-V": 1.07}, "agreement": "The slab's 4 methods with dispersion span 0.27 eV, or 27% of r²SCAN+rVV10's value.", "zero_point_term_to_add_eV": {"r²SCAN+rVV10": -0.02}}, {"quantity": "saddle's energy from the gas", "definition": "The energy of the saddle less that of the reactants apart. It's negative where the saddle lies below the gas's level.", "eV": {"r²SCAN+rVV10": -1.74, "HSE06-D3(BJ)": -1.68, "rev-vdW-DF2": -1.31, "RPBE": -0.52, "ωB97M-V": -1.76}, "agreement": "The slab's 4 methods with dispersion agree on the sign, and span 0.45 eV, or 26% of r²SCAN+rVV10's value. RPBE, without dispersion, has the same sign as r²SCAN+rVV10.", "zero_point_term_to_add_eV": {"r²SCAN+rVV10": 0.01}}, {"quantity": "reverse barrier", "definition": "The energy of the saddle less that of the path's end.", "eV": {"r²SCAN+rVV10": 0.23, "HSE06-D3(BJ)": 0.23, "rev-vdW-DF2": 0.16, "RPBE": 0.08, "ωB97M-V": 0.25}, "agreement": "The slab's 4 methods with dispersion span 0.09 eV, or 39% of r²SCAN+rVV10's value.", "zero_point_term_to_add_eV": {"r²SCAN+rVV10": -0.01}}, {"quantity": "adsorption energy", "definition": "The energy of the adsorbed complex less that of the reactants apart. It's negative where the gas binds. That state is a chemically bound adduct, with Nb121–O120 formed. The whole face wasn't searched.", "eV": {"r²SCAN+rVV10": -2.75, "HSE06-D3(BJ)": -2.71, "rev-vdW-DF2": -2.1, "RPBE": -1.0, "ωB97M-V": -2.83}, "agreement": "The slab's 4 methods with dispersion agree on the sign, and span 0.73 eV, or 27% of r²SCAN+rVV10's value. RPBE, without dispersion, has the same sign as r²SCAN+rVV10.", "zero_point_term_to_add_eV": {"r²SCAN+rVV10": 0.03}}, {"quantity": "reaction energy", "definition": "The energy of the path's end less that of the reactants apart. It's negative where the step releases energy. The product is the minimum in which this path ends, and may not be the lowest.", "eV": {"r²SCAN+rVV10": -1.97, "HSE06-D3(BJ)": -1.92, "rev-vdW-DF2": -1.47, "RPBE": -0.61, "ωB97M-V": -2.01}, "agreement": "The slab's 4 methods with dispersion agree on the sign, and span 0.54 eV, or 27% of r²SCAN+rVV10's value. RPBE, without dispersion, has the same sign as r²SCAN+rVV10.", "zero_point_term_to_add_eV": {"r²SCAN+rVV10": 0.02}}, {"quantity": "reaction energy to the lowest product found", "definition": "The same equation's energy, to a product that DFT relaxed from a given start, which was adapted from a like gas's structure on this face. No path to that product is given. This case's series take this value. Its route or site: Nb goes to a bridging O of the same In atom. In it In107 is bonded to O110, O78, O89, O116, O109 and F124; O116 is bonded to Nb121, In107 and In93; Nb121 is bonded to F123, F126, F124, O116, F125, O109 and O113; F122 is bonded to In102 and In105. In that product the ligand is mainly on another metal atom than the reacting one. r²SCAN+rVV10 chose that product, and in RPBE the path's own is lower.", "eV": {"r²SCAN+rVV10": -2.24, "HSE06-D3(BJ)": -2.07, "rev-vdW-DF2": -1.52, "RPBE": -0.29, "ωB97M-V": -2.21}, "agreement": "The slab's 4 methods with dispersion agree on the sign, and span 0.72 eV, or 32% of r²SCAN+rVV10's value. RPBE, without dispersion, has the same sign as r²SCAN+rVV10."}], "rate_constants": {"about": "log₁₀ of rates in s⁻¹ over one saddle at one site, by harmonic transition-state theory. Each takes its method's energies, and r²SCAN+rVV10's quantum vibrations of the atoms that the zero-point terms cover, with those under 50 cm⁻¹ raised to that. The spread is that of the methods with dispersion. It isn't the whole error, since tunnelling, other paths, anharmonic motion and the other atoms' entropy are left out. None is given where a barrier is too low for the theory, or from a molecule that the method binds by under 3kT. They haven't been checked against measurements, and aren't rates of growth or etching.", "tables": [{"of": "From the adsorbed complex over the saddle. The molecule can desorb instead, so this doesn't rank gases by how readily they react.", "rates": [{"celsius": 150, "log10_per_second": {"r²SCAN+rVV10": 1.7, "HSE06-D3(BJ)": 1.4, "rev-vdW-DF2": 4.2, "RPBE": 8.0, "ωB97M-V": 0.9}, "spread_in_decades": 3.3}, {"celsius": 250, "log10_per_second": {"r²SCAN+rVV10": 4.0, "HSE06-D3(BJ)": 3.8, "rev-vdW-DF2": 6.0, "RPBE": 9.1, "ωB97M-V": 3.4}, "spread_in_decades": 2.6}, {"celsius": 350, "log10_per_second": {"r²SCAN+rVV10": 5.5, "HSE06-D3(BJ)": 5.4, "rev-vdW-DF2": 7.2, "RPBE": 9.8, "ωB97M-V": 5.0}, "spread_in_decades": 2.2}]}, {"of": "Backwards from the path's end over the saddle.", "rates": [{"celsius": 150, "log10_per_second": {"r²SCAN+rVV10": 10.1, "HSE06-D3(BJ)": 10.0, "rev-vdW-DF2": 10.9, "RPBE": 11.8, "ωB97M-V": 9.8}, "spread_in_decades": 1.1}, {"celsius": 250, "log10_per_second": {"r²SCAN+rVV10": 10.6, "HSE06-D3(BJ)": 10.5, "rev-vdW-DF2": 11.3, "RPBE": 12.0, "ωB97M-V": 10.4}, "spread_in_decades": 0.9}, {"celsius": 350, "log10_per_second": {"r²SCAN+rVV10": 10.9, "HSE06-D3(BJ)": 10.9, "rev-vdW-DF2": 11.5, "RPBE": 12.1, "ωB97M-V": 10.8}, "spread_in_decades": 0.7}]}]}, "notes": ["The ligand lands beside the reacting atom, on In102 and In105, and not In107.", "The bond Nb121–O116 is already made at the path's start, so the reagent is chemically bound there, and any barrier to that bond's forming is unknown."], "states": {"about": "All of these are r²SCAN+rVV10's, unless a key names another method. An atom's number is its place in the cell, and a bonded neighbour is any atom within about 1.3 times the sum of the covalent radii, which at a saddle can be a mere contact. Energies count from the surface before the step, with any arriving gas far away. An imaginary wavenumber is from DFT's curvature along a direction that the optimiser's model gave, so its size is a lower limit. A slab's gap and edges are those of the whole thin slab at its k-points, surface states and underside included, so they aren't the material's own. Where a molecule has no bound empty level, its LUMO is a state of its box. The dipole is the whole cell's, and is positive where its positive end is on top.", "in_order": [{"state": "the surface before the step", "is": "a minimum", "lengths_Å": {"O116–In107": 2.1}, "bonded_neighbours_Å": {"In107": "O116 2.10, O78 2.13, O109 2.13, O110 2.15, O89 2.30", "O116": "In107 2.10, In105 2.15, In93 2.15"}, "bader_charges_e": {"In107": 1.91, "O116": -1.25}, "gap_eV": {"r²SCAN+rVV10": 1.42, "HSE06-D3(BJ)": 2.39}, "band_edges_from_the_vacuum_eV": {"r²SCAN+rVV10": {"highest_filled": -6.51, "lowest_empty": -5.09}, "HSE06-D3(BJ)": {"highest_filled": -7.19, "lowest_empty": -4.8}}, "dipole_e_Å": 0.0}, {"state": "the arriving gas", "is": "a molecule of NbF₅", "lengths_Å": {"Nb121–F124": 1.84}, "bonded_neighbours_Å": {"Nb121": "F125 1.84, F124 1.84, F126 1.84, F123 1.87, F122 1.87", "F124": "Nb121 1.84"}, "bader_charges_e": {"Nb121": 3.08, "F124": -0.6}, "homo_lumo_gap_eV": {"r²SCAN+rVV10": 6.54, "HSE06-D3(BJ)": 8.02}}, {"state": "the adsorbed complex", "is": "a minimum off the path, the lowest that was found with the gas whole, which may lie at another site", "energy_eV": -2.75, "lengths_Å": {"Nb121–F124": 1.85, "Nb121–O120": 1.95, "F122–In108": 2.2}, "bonded_neighbours_Å": {"In108": "O87 2.11, O82 2.13, O84 2.13, O117 2.15, O120 2.35, F122 2.20", "O120": "Nb121 1.95, In93 2.29, In108 2.35, In100 2.46", "Nb121": "F123 1.85, F124 1.85, F126 1.88, F122 2.02, F125 2.05, O120 1.95", "F122": "Nb121 2.02, In108 2.20", "F124": "Nb121 1.85"}, "bader_charges_e": {"In108": 1.98, "O120": -1.25, "Nb121": 3.08, "F122": -0.73, "F124": -0.63, "sum over the atoms from the gas": -0.3}, "gap_eV": {"r²SCAN+rVV10": 1.46, "HSE06-D3(BJ)": 2.45}, "dipole_e_Å": -0.61, "other_bonds_since_the_reactants": "In96–F125, In108–F122 and O120–Nb121 formed"}, {"state": "the path's start", "is": "a minimum", "energy_eV": -2.5, "lengths_Å": {"F124–In107": 3.54, "Nb121–O116": 1.96, "Nb121–F124": 2.05, "O116–In107": 2.31}, "other_bonds_since_the_reactants": "In105–F124 and In107–F122 formed"}, {"state": "the saddle", "is": "a saddle", "energy_eV": -1.74, "lengths_Å": {"F124–In107": 3.43, "Nb121–O116": 1.87, "Nb121–F124": 3.07, "O116–In107": 2.4}, "angles_deg": {"Nb121–F124–In107": 63, "O116–In107–F124": 57, "F124–Nb121–O116": 68, "In107–O116–Nb121": 106}, "imaginary_wavenumber_per_cm": 99, "bonded_neighbours_Å": {"In107": "O110 2.09, O109 2.10, O78 2.13, O89 2.21, O116 2.40, F122 2.36", "O116": "Nb121 1.87, In105 2.38, In107 2.40, In93 2.50", "Nb121": "F125 1.84, F126 1.85, F123 1.86, F122 1.95, O116 1.87", "F124": "In105 2.19, In102 2.43"}, "bader_charges_e": {"In107": 1.96, "O116": -1.21, "Nb121": 3.01, "F124": -0.79, "sum over the atoms from the gas": -0.35}, "gap_eV": {"r²SCAN+rVV10": 1.42, "HSE06-D3(BJ)": 2.4}, "dipole_e_Å": -0.33, "other_bonds_since_the_reactants": "In102–F124, In105–F124 and In107–F122 formed"}, {"state": "the path's end", "is": "a minimum", "energy_eV": -1.97, "lengths_Å": {"F124–In107": 3.72, "Nb121–O116": 1.83, "Nb121–F124": 4.44, "O116–In107": 2.59}, "bonded_neighbours_Å": {"In107": "O110 2.07, O109 2.09, O78 2.13, O89 2.16, O116 2.59, F122 2.34", "O116": "Nb121 1.83, In93 2.31, In105 2.56, In107 2.59", "Nb121": "O116 1.83, F126 1.84, F123 1.86, F125 1.87, F122 1.98", "F124": "In102 2.22, In105 2.26"}, "bader_charges_e": {"In107": 1.95, "O116": -1.18, "Nb121": 2.99, "F124": -0.78, "sum over the atoms from the gas": -0.41}, "gap_eV": {"r²SCAN+rVV10": 1.43, "HSE06-D3(BJ)": 2.42}, "dipole_e_Å": -0.34, "other_bonds_since_the_reactants": "In102–F124, In105–F124 and In107–F122 formed"}]}, "structures": {"about": "Positions in Å of the reacting groups and the atoms that hold them, with the vacuum along +z. The minima and saddles are r²SCAN+rVV10's. The slab is periodic in its plane, so two bonded atoms may be printed a cell apart.", "the path's start": "O78 5.52 3.11 11.02; O89 3.29 4.14 12.41; In93 3.30 -0.21 12.81; In102 3.67 6.25 12.87; In105 1.72 2.84 13.08; In107 5.26 3.31 13.15; O109 6.99 2.14 13.44; O110 5.54 5.40 13.38; O116 3.73 1.74 13.86; Nb121 3.59 2.04 15.79; F122 5.02 3.38 15.35; F123 2.13 0.93 16.02; F124 2.31 3.50 15.11; F125 4.86 0.78 16.28; F126 3.48 2.96 17.41", "the saddle": "O78 5.60 3.07 10.98; O89 3.37 4.00 12.21; In93 3.28 -0.22 12.80; In102 3.52 6.10 12.99; In105 1.73 2.95 13.11; In107 5.29 3.34 13.07; O109 6.97 2.12 13.44; O110 5.49 5.39 13.40; O116 3.64 1.90 14.06; Nb121 3.76 2.18 15.90; F122 5.24 3.36 15.43; F123 2.15 1.31 16.20; F124 2.40 4.53 14.48; F125 4.86 0.93 16.68; F126 3.24 3.54 17.05", "the path's end": "O78 5.60 3.09 10.97; O89 3.40 3.91 12.29; In93 3.26 -0.25 12.75; In102 3.49 6.12 13.02; In105 1.73 2.97 13.15; In107 5.35 3.38 13.07; O109 6.99 2.13 13.40; O110 5.49 5.41 13.44; O116 3.71 1.62 14.03; Nb121 4.48 1.34 15.67; F122 5.26 3.14 15.39; F123 3.77 -0.34 16.04; F124 2.17 4.87 14.30; F125 6.23 0.72 15.88; F126 3.56 2.09 17.08"}, "notes_on_the_results": {"doubts": ["In the adsorbed complex, from which the barrier counts, the gas is bonded to In96, In108 and O120 and not to the reacting site. In r²SCAN+rVV10 0.25 eV of that value is its move from there to the path's start."]}, "run_times": ["search for a molecule's low forms with the learned potential OrbMol-v2 (6 atoms): 16 s on 8 vCPUs (AMD EPYC).", "search for the step's paths with the learned potential PET-MAD and D3(BJ) (126 atoms): 6,087 s on 16 vCPUs (Intel Xeon).", "r²SCAN+rVV10 relaxation, with the learned potential PET-MAD choosing the steps, 14 runs (120 to 126 atoms): 44 to 156 s each on 16 vCPUs (AMD EPYC, AMD EPYC 9755, Intel Xeon).", "r²SCAN+rVV10 single point, with a search for lower electronic states, 22 runs (120 to 126 atoms): 64 to 267 s each on 16 vCPUs (AMD EPYC, AMD EPYC 9755, Intel Xeon, Intel Xeon 6975P-C).", "r²SCAN+rVV10 relaxation of a molecule in the DFT code, with the learned potential PET-MAD choosing the steps (6 atoms): 18 s on 8 vCPUs (AMD EPYC).", "r²SCAN+rVV10 single point of a molecule in the DFT code, with a search for lower electronic states (6 atoms): 21 s on 8 vCPUs (AMD EPYC).", "r²SCAN+rVV10 search for saddles and their ends in the DFT code, with the learned potential PET-MAD choosing the steps (126 atoms): 1,439 s on 16 vCPUs (AMD EPYC).", "search for the lowest product with the learned potential PET-MAD and D3(BJ) (126 atoms): 782 s on 16 vCPUs (AMD EPYC).", "rev-vdW-DF2 single point, with a search for lower electronic states, 2 runs (120 to 126 atoms): 61 to 85 s each on 16 vCPUs (AMD EPYC).", "RPBE single point, with a search for lower electronic states, 2 runs (120 to 126 atoms): 54 to 114 s each on 16 vCPUs (AMD EPYC).", "HSE06-D3(BJ) single point, with a search for lower electronic states (126 atoms): 896 s on 16 vCPUs (Intel Xeon).", "ωB97M-V single point, with a search for lower electronic states (126 atoms): 2,354 s on 16 vCPUs (Intel Xeon).", "rev-vdW-DF2 single point of a molecule in the DFT code, with a search for lower electronic states (6 atoms): 17 s on 8 vCPUs (AMD EPYC).", "RPBE single point of a molecule in the DFT code, with a search for lower electronic states (6 atoms): 10 s on 8 vCPUs (AMD EPYC).", "HSE06-D3(BJ) single point of a molecule in the DFT code, with a search for lower electronic states (6 atoms): 21 s on 8 vCPUs (AMD EPYC).", "ωB97M-V single point of a molecule in the DFT code, with a search for lower electronic states (6 atoms): 43 s on 8 vCPUs (AMD EPYC).", "HSE06-D3(BJ) single point, with a search for lower electronic states (120 atoms): 14 s on one H200.", "ωB97M-V single point, with a search for lower electronic states (120 atoms): 35 s on one H100.", "rev-vdW-DF2 single points on 4 structures in the DFT code, with a search for lower electronic states, 2 runs (126 atoms): 365 to 441 s each on 16 vCPUs (AMD EPYC, AMD EPYC 9755).", "RPBE single points on 4 structures in the DFT code, with a search for lower electronic states, 2 runs (126 atoms): 235 to 339 s each on 16 vCPUs (AMD EPYC, AMD EPYC 9755).", "HSE06-D3(BJ) single points on 4 structures in the DFT code, with a search for lower electronic states, 2 runs (126 atoms): 67 to 85 s each on one H100.", "ωB97M-V single points on 4 structures in the DFT code, with a search for lower electronic states, 2 runs (126 atoms): 140 to 153 s each on one H100.", "r²SCAN+rVV10 force constants by finite differences in the DFT code, 8 runs (120 to 126 atoms): 538 to 2,070 s each on 16 vCPUs (AMD EPYC, AMD EPYC 9755).", "r²SCAN+rVV10 force constants by finite differences in the DFT code (6 atoms): 108 s on 8 vCPUs (AMD EPYC).", "r²SCAN+rVV10 search for a saddle and its ends in the DFT code, with the learned potential PET-MAD choosing the steps (126 atoms): 781 s on 16 vCPUs (AMD EPYC 9755)."]}